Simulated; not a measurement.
{"formula": "Fe3Ga4", "space_group": "C2/m", "property": "phonon spectrum", "method": {"name": "harmonic phonons by finite displacements in r²SCAN", "program": "The DFT code for the forces and phonopy 4.13 for the interpolation, with our own scripts for the force constants and sums", "known_error": "In our tests on crystals that r²SCAN makes magnetic metals, the highest optical frequency at Γ, without any longitudinal shift, was typically 4% from the measured one and at worst 19% (12 crystals), but it gave a stable ferromagnet (hcp Co) a large imaginary mode in two programs."}, "notes": ["The force constants are from frozen waves at 6 distinct wavevectors, on a superlattice that is at least 12 Å across.", "The k-mesh stands for a supercell 38 Å across, and not the 48 or more that we aim at in a metal, to keep within our limits on one calculation's memory and time.", "The electrons are smeared by 0.15 eV, which weakens any anomaly that comes from the Fermi surface.", "The sums over the modes are given whether or not the crystal survives to each temperature, and leave out anharmonicity, thermal expansion, the electrons' part and the spins' part.", "The k-points can move a metal's low modes far: in our tests a denser mesh raised one by half in one metal, and made a large imaginary one real in another.", "An instability that the Fermi surface causes between the calculated wavevectors could be missed, as could a weak one to a uniform strain.", "The Debye temperature is that of a Debye spectrum with the same mean frequency, and can lie far from the usual one, which rests on the sound waves.", "The dispersion's lines are in the reciprocal axes of the conventional cell, and run from Γ up to the wave that doubles the primitive cell. A point with * is interpolated, which is least sure for the lowest branches, and can make a real mode imaginary.", "Wavevectors q are in the reciprocal axes of the conventional cell.", "The remaining notes are on the crystal's structure and ground state.", "r²SCAN can give a metal moments that are too large, or that the real one lacks, and can choose the wrong order."], "values": {"has_imaginary_modes": false, "highest_frequency_cm-1": 294, "optical_frequencies_at_gamma_cm-1": [51, 68, 76, 80, 86, 86, 94, 103, 106, 106, 112, 118, 121, 123, 128, 130, 141, 143, 144, 144, 151, 152, 157, 165, 166, 167, 171, 172, 175, 178, 179, 183, 187, 194, 196, 197, 200, 201, 206, 223, 230, 230, 238, 240, 242, 244, 244, 247, 251, 254, 260, 261, 267, 269, 270, 272, 279, 280, 289, 293], "frequencies_at_zone_boundary_cm-1": {"q = (1/2, 1/2, 0)": [49, 60, 68, 70, 72, 78, 83, 93, 94, 96, 100, 106, 112, 115, 121, 122, 124, 128, 129, 133, 134, 141, 144, 147, 151, 152, 156, 157, 157, 165, 167, 170, 173, 183, 185, 191, 193, 205, 206, 206, 216, 218, 223, 227, 228, 229, 237, 239, 243, 245, 248, 253, 256, 257, 259, 263, 264, 271, 277, 283, 286, 287, 292], "q = (0, 0, 1/2)": [52, 63, 65, 66, 66, 70, 83, 84, 86, 96, 100, 108, 109, 111, 116, 118, 120, 124, 126, 132, 135, 138, 146, 146, 151, 156, 158, 167, 169, 169, 173, 176, 176, 178, 180, 185, 188, 195, 198, 198, 203, 210, 221, 229, 232, 235, 240, 242, 246, 253, 254, 254, 256, 258, 262, 265, 269, 272, 272, 278, 282, 287, 291], "q = (1, 0, 1/2)": [58, 67, 68, 73, 82, 83, 86, 88, 91, 97, 98, 103, 105, 115, 121, 122, 122, 124, 130, 135, 142, 142, 147, 150, 154, 154, 159, 160, 163, 171, 171, 174, 177, 180, 182, 191, 195, 196, 209, 212, 217, 218, 222, 224, 228, 230, 234, 235, 241, 242, 246, 248, 249, 256, 258, 266, 270, 272, 277, 278, 284, 287, 294], "q = (1, 0, 0)": [58, 66, 68, 72, 74, 76, 88, 95, 101, 106, 110, 114, 118, 120, 120, 122, 125, 128, 131, 131, 132, 138, 140, 148, 150, 151, 153, 154, 160, 166, 167, 176, 179, 180, 190, 191, 192, 192, 209, 209, 215, 216, 222, 225, 227, 228, 238, 238, 249, 251, 251, 256, 257, 259, 260, 265, 267, 267, 274, 276, 277, 284, 294], "q = (1/2, 1/2, 1/2)": [58, 62, 68, 71, 78, 80, 84, 88, 91, 96, 99, 102, 106, 117, 117, 117, 124, 124, 127, 130, 134, 135, 142, 149, 152, 155, 159, 161, 169, 170, 171, 176, 177, 179, 186, 189, 189, 199, 202, 204, 216, 218, 220, 223, 225, 227, 234, 237, 239, 244, 252, 254, 257, 261, 263, 263, 265, 276, 277, 279, 282, 289, 292]}, "dispersion_cm-1": {"(ζ, 0, 0)": {"ζ = 0": [0, 0, 0, 51, 67, 76, 80, 86, 86, 94, 103, 106, 106, 112, 117, 121, 123, 128, 130, 141, 143, 144, 145, 151, 152, 157, 165, 166, 167, 171, 172, 175, 177, 179, 183, 187, 194, 196, 197, 200, 201, 206, 223, 230, 230, 238, 240, 242, 244, 244, 247, 251, 254, 260, 261, 267, 269, 270, 272, 279, 280, 289, 293], "ζ = 1/2*": [46, 50, 61, 62, 73, 77, 80, 90, 93, 93, 102, 111, 112, 112, 121, 122, 127, 131, 136, 136, 138, 142, 144, 146, 146, 152, 155, 159, 162, 164, 168, 174, 177, 181, 183, 193, 193, 197, 206, 207, 211, 218, 220, 229, 231, 233, 241, 242, 246, 246, 247, 252, 257, 260, 260, 263, 265, 269, 271, 278, 279, 289, 291], "ζ = 1": [58, 66, 68, 72, 74, 76, 88, 95, 101, 106, 110, 114, 118, 120, 120, 122, 125, 128, 131, 131, 132, 138, 140, 148, 150, 151, 153, 154, 160, 166, 167, 176, 179, 180, 190, 191, 192, 192, 209, 209, 215, 216, 222, 225, 227, 228, 238, 238, 249, 251, 251, 256, 257, 259, 260, 265, 267, 267, 274, 276, 277, 284, 294]}, "(0, ζ, 0)": {"ζ = 0": [0, 0, 0, 51, 67, 76, 80, 86, 86, 94, 103, 106, 106, 112, 117, 121, 123, 128, 130, 141, 143, 144, 145, 151, 152, 157, 165, 166, 167, 171, 172, 175, 177, 179, 183, 187, 194, 196, 197, 200, 201, 206, 223, 230, 230, 238, 240, 242, 244, 244, 247, 251, 254, 260, 261, 267, 269, 270, 272, 279, 280, 289, 293], "ζ = 1/2*": [53, 59, 66, 70, 71, 86, 87, 91, 91, 97, 97, 102, 106, 112, 117, 121, 124, 130, 132, 134, 137, 139, 141, 141, 150, 151, 152, 156, 165, 168, 172, 176, 179, 184, 187, 194, 199, 199, 206, 209, 212, 216, 216, 224, 226, 228, 230, 240, 243, 244, 246, 251, 257, 258, 263, 264, 267, 273, 276, 283, 284, 288, 292], "ζ = 1": [58, 66, 68, 72, 74, 76, 88, 95, 101, 106, 110, 114, 118, 120, 120, 122, 125, 128, 131, 131, 132, 138, 140, 148, 150, 151, 153, 154, 160, 166, 167, 176, 179, 180, 190, 191, 192, 192, 209, 209, 215, 216, 222, 225, 227, 228, 238, 238, 249, 251, 251, 256, 257, 259, 260, 265, 267, 267, 274, 276, 277, 284, 294]}, "(0, 0, ζ)": {"ζ = 0": [0, 0, 0, 51, 67, 76, 80, 86, 86, 94, 103, 106, 106, 112, 117, 121, 123, 128, 130, 141, 143, 144, 145, 151, 152, 157, 165, 166, 167, 171, 172, 175, 177, 179, 183, 187, 194, 196, 197, 200, 201, 206, 223, 230, 230, 238, 240, 242, 244, 244, 247, 251, 254, 260, 261, 267, 269, 270, 272, 279, 280, 289, 293], "ζ = 1/4*": [36, 36, 52, 53, 69, 79, 80, 85, 88, 91, 100, 103, 106, 115, 117, 118, 120, 128, 131, 134, 139, 144, 150, 150, 154, 158, 159, 165, 169, 169, 171, 174, 176, 177, 180, 185, 194, 195, 197, 200, 204, 208, 219, 231, 232, 235, 238, 243, 247, 247, 252, 252, 256, 259, 261, 263, 270, 271, 272, 279, 281, 288, 292], "ζ = 1/2": [52, 63, 65, 66, 66, 70, 83, 84, 86, 96, 100, 108, 109, 111, 116, 118, 120, 124, 126, 132, 135, 138, 146, 146, 151, 156, 158, 167, 169, 169, 173, 176, 176, 178, 180, 185, 188, 195, 198, 198, 203, 210, 221, 229, 232, 235, 240, 242, 246, 253, 254, 254, 256, 258, 262, 265, 269, 272, 272, 278, 282, 287, 291]}}, "density_of_states": {"bin_width_cm-1": 20, "percent_of_modes": [0, 0, 3, 6, 7, 8, 9, 10, 9, 8, 7, 9, 10, 9, 5]}, "mean_frequency_cm-1": 177, "mean_frequency_by_element_cm-1": {"Fe": 207, "Ga": 154}, "debye_temperature_of_the_mean_frequency_K": 339, "widest_gap_cm-1": 0, "zero_point_energy_meV_per_atom": 32.8, "vibrational_free_energy_meV_per_atom": {"50 K": 32, "100 K": 29, "200 K": 12, "298 K": -17, "600 K": -146, "1000 K": -377}, "vibrational_entropy_J_per_K_mol_atoms": {"50 K": 2.8, "100 K": 10.1, "200 K": 23.0, "298 K": 32.0, "600 K": 48.8, "1000 K": 61.5}, "isochoric_heat_capacity_J_per_K_mol_atoms": {"50 K": 6.3, "100 K": 15.0, "200 K": 21.6, "298 K": 23.3, "600 K": 24.5, "1000 K": 24.8}, "isochoric_specific_heat_at_298_K_J_per_g_K": 0.365, "mean_on_site_force_constant_N_per_m": {"Fe": 153, "Ga": 114}, "rms_displacement_along_one_axis_at_298_K_Å": {"Fe": 0.073, "Ga": 0.092}, "rms_displacement_along_one_axis_at_0_K_Å": {"Fe": 0.041, "Ga": 0.044}, "rms_displacement_by_axis_at_298_K_Å": {"Fe": {"a": 0.073, "b": 0.072, "c": 0.072}, "Ga": {"a": 0.09, "b": 0.093, "c": 0.093}}}, "measured": ["Measured: Debye temperature 230 K (base-centred monoclinic, calorimetric, specific heat)."], "structure": {"cell": {"a": 10.076, "b": 7.623, "c": 7.807, "beta": 106.39}, "sites": [["Fe", "2a", 0, 0, 0], ["Fe", "4i", 0.2213, 0, 0.6398], ["Fe", "4i", 0.4914, 0, 0.3056], ["Fe", "8j", 0.136, 0.2018, 0.8474], ["Ga", "4i", 0.0406, 0, 0.3477], ["Ga", "4i", 0.2665, 0, 0.081], ["Ga", "8j", 0.1086, 0.2965, 0.1513], ["Ga", "8j", 0.1467, 0.3159, 0.5466]], "relaxed_in": "r²SCAN", "starting_structure": "a measured one from the Crystallography Open Database"}, "ground_state": {"method": "r²SCAN", "program": "dft", "energy_above_hull_meV_per_atom": 0, "magnetic_order": "antiferromagnetic"}, "notes_on_the_results": {"notes": ["The zone's boundary is listed only where a wave doubles the cell. The softest mode there has 81% of its kinetic energy on Ga and 19% on Fe. Ga moves furthest.", "The spectrum has no gap wider than 6 cm⁻¹.", "The forces are those of its calculated antiferromagnetic order at 0 K."]}, "run_times": {"this_property": ["r²SCAN single point, 162 runs (spin-polarised): from 53 s (42 atoms, 72 k-points) to 8.1 min (84 atoms, 36 k-points) on 16 vCPUs (AMD EPYC), summing to 10 h.", "phonopy, phonon spectrum and thermal properties from given force constants (21 atoms): 2 s on 4 vCPUs (Intel Xeon).", "phonopy, phonon density of states from given force constants (21 atoms): 2 s on 4 vCPUs (Intel Xeon).", "phonopy, phonon dispersion from given force constants (21 atoms): 1 s on 4 vCPUs (Intel Xeon).", "Together these used 166 vCPU-hours."]}}